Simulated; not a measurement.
{"formula": "DyCoGa5", "space_group": "P4/mmm", "property": "plasma frequency and Fermi velocity", "method": {"name": "r²SCAN", "program": "Our DFT code and BoltzTraP2 26.3.1", "known_error": "In our tests on 28 metals, its plasma frequencies missed the measured ones by 13% in the median and were mostly too high, most of all in the magnets Fe and FeSn, at 1.7 and 2.6 times the measured."}, "notes": ["BoltzTraP2 interpolated the bands from 405 irreducible k-points. The sums over the Fermi surface are at 300 K, without spin–orbit coupling. The plasma frequency is Drude's, unscreened. All electrons are taken to have one mean free path λ, which isn't calculated. Correlations that make electrons heavier are left out.", "The remaining notes are on the crystal's structure and ground state.", "Dy is calculated as trivalent, with its 4f electrons held in the core, so their moment and levels are left out. Its PAW file is pslibrary's, regenerated with an added f projector that was set by agreement with VASP."], "values": {"plasma_frequency_eV": 4.79, "rms_fermi_velocity_1e5_m_per_s": 7.59, "resistivity_times_mean_free_path_1e-16_ohm_m2": 16.7, "lowest_plasma_frequency_eV": 3.58, "highest_plasma_frequency_eV": 5.3, "resistivity_times_mean_free_path_along_best_axis_1e-16_ohm_m2": 13.8, "resistivity_times_mean_free_path_along_worst_axis_1e-16_ohm_m2": 28.6}, "structure": {"cell": {"a": 4.177, "c": 6.746}, "sites": [["Dy", "1a", 0, 0, 0], ["Co", "1b", 0, 0, 0.5], ["Ga", "1c", 0.5, 0.5, 0], ["Ga", "4i", 0, 0.5, 0.3117]], "relaxed_in": "r²SCAN", "starting_structure": "a calculated one from the Materials Project"}, "ground_state": {"method": "r²SCAN", "program": "our DFT code", "energy_above_hull_meV_per_atom": 0, "magnetic_order_without_4f_moments": "none"}, "notes_on_the_results": {"notes": ["The plasma frequency is 5.30 eV in the ab plane and 3.58 along c, with a root mean square of 4.79. On their own k-mesh, these sums have 0.26 states per eV and atom at the Fermi level.", "The resistivity times λ is 13.8 × 10⁻¹⁶ Ω m² in the ab plane and 28.6 along c, with a harmonic mean of 16.7."]}, "run_times": {"this_property": ["Our DFT code, r²SCAN single point with band energies, 2 runs (7 atoms, 384 k-points): 12 s (bands at 75 k-points) and 15 s (bands at 168 k-points) on 4 vCPUs (AMD EPYC).", "Our DFT code, r²SCAN single point with band energies, 3 runs (7 atoms, 384 k-points): from 9 s (bands at 320 k-points) to 10 s (bands at 405 k-points) on 16 vCPUs (AMD EPYC), summing to 28 s.", "BoltzTraP2, band interpolation and Boltzmann transport, 3 runs (7 atoms, 5 bands): from 8 s (75 irreducible k-points) to 11 s (405 irreducible k-points) on 4 vCPUs (AMD EPYC), summing to 27 s.", "Together these used 11 vCPU-minutes."]}}